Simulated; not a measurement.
{"property": "formation energy and charge levels of a defect in a 2D semiconductor or insulator", "host": "monolayer WTe₂ (2H)", "formula": "WTe2", "defect": "an adatom of N", "symbol": "N_ad", "series": ["Adatoms on monolayer WTe₂, with what is put in changing", "Monolayers with N as an adatom, with the host changing"], "method": "Plane-wave PAW DFT in our DFT code, on a free-standing monolayer that repeats only in its plane, with no symmetry and no vibrations. r²SCAN+rVV10 made 106 rough relaxations in a cell of 36 sites at one k-point, from different sites, remade bonds, random moves and net spins, and from the lowest neutral shapes among 120 relaxations in a learned potential. The search had no starts from the learned potential PET-MAD. In 3,051 other cases its starts gave a neutral form over 0.1 eV (4% of a typical gap) below the other first starts' in 1.0%, and such a form of another defect in 2.4%. That test covered only neutral states. r²SCAN+rVV10 relaxed the lowest few at each charge in the main cell of 108 sites at Γ, and HSE06, which has no dispersion here, relaxed the lowest few of those, and each charge's shape at the next. r²SCAN+rVV10 also tried HSE06's lowest. rev-vdW-DF2 relaxed only r²SCAN+rVV10's lowest, or failing that HSE06's. Each of these three functionals has its own lattice, which is held. Forces were brought under 0.025 eV/Å. The charges from −2 to +2 were tried. The screened hybrid is a single point on HSE06's structure. It is r²SCAN with a share of exact exchange that follows the sheet's calculated screening, from 5% at short range to 100% at long range. Spin–orbit coupling is only in the values that name it, which are single points with any moment along the normal. Each listed charge's lowest state in the main cell was tested by our DFT code's search for lower electronic states. A charged cell is corrected to a lone defect by our own form of the dielectric-slab correction (after Komsa and others, Phys. Rev. X 4, 031044), with r²SCAN+rVV10's static polarisabilities and the far atoms' potentials.", "lab_check_and_known_error": "This kind missed its lab check for levels, sites and ionisation energies, and passed it for the type of doping. The levels were measured by tunnelling in Mo and W dichalcogenides on substrates, while these sheets are free, and are themselves uncertain by 0.1 to 0.35 eV. With spin–orbit shifts added, HSE06's one-electron levels missed 21 measured depths by 0.30 eV on average (14% of the gap, against a mark of 10%), mostly by being shallower, and ordered 87% of clearly different pairs rightly. Its charge transition levels missed 12 by 0.29 eV (15%), the screened hybrid's by 0.27 (14%), and both ordered only 55% rightly. HSE06 had the measured type of doping in 24 of 26 cases, and the site, shape or spin in 10 of 14, some of them measured on thicker crystals, and two hosts' ionisation energies missed by 3% on average. Before doubtful measurements were set aside those were 25 of 29, 10 of 15 and, for three hosts, 6%. No formation energy was checked against a measurement. In r²SCAN+rVV10, and mostly in Mo and W dichalcogenides, a cell about twice as large moved formation energies and levels by 0.02 eV on average (under 1% of the mean energy or gap), though a shallow carrier's can move by 0.2. In that functional VASP repeated 49 formation energies to 0.02 eV on average (0.7% of their mean size), and 99 levels to under 0.01 eV (0.3% of the gap). In 59 cases from across this kind, a search with three times the starts found an HSE06 state that was over 0.1 eV lower (4% of a typical gap) at 10 of 195 charges, by up to 0.85 eV, though at none in a Mo or W dichalcogenide.", "definitions": "A defect counts as named while its guests stay near their sites and no other atom leaves its own by most of a bond. Other defects of the same atoms, such as swaps, weren't searched in full. Charge transition levels are thermodynamic, between the lowest shapes and spins found at each charge, and include the weakly screened energy of charging a sheet in vacuum. Of the band gaps, only the screened hybrid's and G₀W₀'s have that energy too, so a level just beyond another method's edge (a negative depth) can be inside a free sheet's gap. The screened hybrid's depths can be a few tenths of an eV too large, as its gap is mostly wider than G₀W₀'s and lacks spin–orbit coupling. A substrate or a dielectric would narrow the gap, and make donors and acceptors shallower. A carrier spreads over the cell if its mean weight on the outer half of the atoms is over 60% of that on all. A charge that is only such a carrier isn't counted, and a method that doesn't hold a charge has no value for its levels. A defect that is positive at mid-gap acts as a donor, and one that is negative as an acceptor, while a neutral one may still be a deep trap. There two charges are given where a level lies within 0.1 eV, and a neutral defect's spread carrier counts as given up. The screening length is 2π times the in-plane polarisability. One-electron levels are Kohn–Sham eigenvalues above that method's valence band, aligned by the far atoms with no charge correction. They're among the ten bands on either side of the last filled one, less those that spread over the cell. Without spin or spin–orbit coupling each holds two electrons. HSE06's solid reservoirs have r²SCAN+rVV10's cells, which are scaled to its own minimum unless they hold layers, chains or molecules. In a limit that is rich in one of the host's elements, the monolayer sets the other's, and no further compound is considered. A method in which the monolayer is unstable against its elements has no such limits. Heights count from the bent sheet, and nearest atoms are in Å from the defect's middle, with z along the normal. Moments are Hirshfeld's. A small v is a vacancy.", "notes": ["This semiconducting 2H form of WTe₂ is metastable. In r²SCAN+rVV10 the 1T′ monolayer is 0.12 eV lower for each formula unit.", "In HSE06 and r²SCAN+rVV10 neutral N_ad is metastable, since the same atoms are lower as another defect, which is described at the end. No barrier between them was calculated, and no other neutral value is of that form.", "In HSE06 the level to the charge +2 lies well inside the valence band, and isn't listed.", "In HSE06 the level to the charge -2 lies well inside the conduction band, and isn't listed.", "In HSE06 the charge +1 is stable over less than 0.15 eV, which is within the method's error."], "host_values": {"lattice_constants_Å": {"HSE06": [3.52], "r²SCAN+rVV10": [3.538], "rev-vdW-DF2": [3.541]}, "bonds_in_HSE06_Å": {"W–Te": [2.71]}, "band_gap_eV": {"HSE06": 1.53, "screened hybrid": 1.9, "r²SCAN+rVV10": 1.18, "rev-vdW-DF2": 1.1, "r²SCAN+rVV10 with spin–orbit coupling": 0.86, "G₀W₀ from r²SCAN, on HSE06's structure": 1.71}, "valence_band_from_the_vacuum_eV": {"HSE06": -5.0, "screened hybrid": -5.2, "r²SCAN+rVV10": -4.88, "rev-vdW-DF2": -4.9, "r²SCAN+rVV10 with spin–orbit coupling": -4.59}, "static_screening_length_in_r²SCAN+rVV10_Å": 61.4, "carriers_trapped_by_the_perfect_sheet": {"about": "In the same cells and methods, the sheet with no defect was searched for a pair of holes or of electrons that traps itself, from joined atoms and broken bonds, and in HSE06 for a single carrier, from a few distortions. A positive depth means that they are lower trapped than in the band, and a negative one that the state is metastable. No barrier to trapping was calculated, and none of this was checked against a measurement.", "states": [{"carriers": "an electron", "structure_in_HSE06": "No bond is made or broken. The largest moment is 0.49 μB, on W.", "transition": "(0/-1)", "below_the_conduction_band_eV": {"HSE06": -0.28, "screened hybrid": -0.08}}]}, "formation_energy_eV_per_formula_unit": {"HSE06": -0.39, "r²SCAN+rVV10": 0.01, "rev-vdW-DF2": 0.06}}, "formation_energy_when_neutral_eV": {"caution": "Some of these results are doubtful; see the notes after them.", "from N₂ gas": {"HSE06": 4.27, "r²SCAN+rVV10": 3.8, "rev-vdW-DF2": 3.65}, "notes_on_the_results": {"caution": ["At the charge 0 the same atoms were 2.4 eV lower as another defect, in HSE06, which isn't counted."]}}, "energy_released_as_the_free_neutral_atom_joins_the_sheet_eV": {"HSE06": 0.64, "r²SCAN+rVV10": 1.0, "rev-vdW-DF2": 1.51}, "charge_with_the_Fermi_level_at_mid_gap": {"HSE06": "0", "screened hybrid": "0", "r²SCAN+rVV10": "0", "rev-vdW-DF2": "0"}, "charges_stable_within_the_gap": {"HSE06": [1, 0, -1], "screened hybrid": [1, 0, -1]}, "charge_transition_levels": [{"transition": "(+1/0)", "caution": "Some of these results are doubtful; see the notes after them.", "from_the_vacuum_eV": {"HSE06": -4.85, "screened hybrid": -4.84, "r²SCAN+rVV10": -4.95, "rev-vdW-DF2": -4.89, "r²SCAN+rVV10 with spin–orbit coupling": -4.92}, "above_the_valence_band_eV": {"HSE06": 0.15, "screened hybrid": 0.36, "r²SCAN+rVV10": -0.07, "rev-vdW-DF2": 0.01, "r²SCAN+rVV10 with spin–orbit coupling": -0.33}, "below_the_conduction_band_eV": {"HSE06": 1.38, "screened hybrid": 1.54, "r²SCAN+rVV10": 1.25, "rev-vdW-DF2": 1.09, "r²SCAN+rVV10 with spin–orbit coupling": 1.19}, "notes_on_the_results": {"caution": ["At the charge +1 the same atoms were 2.1 eV lower as another defect, in HSE06, which isn't counted. At the charge 0 the same atoms were 2.4 eV lower as another defect, in HSE06, which isn't counted."]}}, {"transition": "(0/-1)", "caution": "Some of these results are doubtful; see the notes after them.", "from_the_vacuum_eV": {"HSE06": -3.94, "screened hybrid": -3.91, "r²SCAN+rVV10": -3.97, "rev-vdW-DF2": -4.05, "r²SCAN+rVV10 with spin–orbit coupling": -3.95}, "above_the_valence_band_eV": {"HSE06": 1.06, "screened hybrid": 1.29, "r²SCAN+rVV10": 0.91, "rev-vdW-DF2": 0.85, "r²SCAN+rVV10 with spin–orbit coupling": 0.64}, "below_the_conduction_band_eV": {"HSE06": 0.47, "screened hybrid": 0.61, "r²SCAN+rVV10": 0.27, "rev-vdW-DF2": 0.25, "r²SCAN+rVV10 with spin–orbit coupling": 0.22}, "notes_on_the_results": {"caution": ["At the charge 0 the same atoms were 2.4 eV lower as another defect, in HSE06, which isn't counted."]}}], "agreement_of_the_methods": "HSE06, r²SCAN+rVV10 and rev-vdW-DF2 agree on the sign of the formation energy from the elements, and span 0.62 eV, or 15% of the largest. HSE06, screened hybrid, r²SCAN+rVV10 and rev-vdW-DF2 agree on its charge at mid-gap. From the vacuum, the 4 functionals' (+1/0) levels span 0.11 eV, or 7% of HSE06's gap. From the vacuum, the 4 functionals' (0/-1) levels span 0.14 eV, or 9% of HSE06's gap.", "states": [{"charge": 1, "method": "HSE06", "net_spin_μB": 0, "structure": "One N lies 0.02 Å beyond the sheet's outer plane of atoms, in a hollow, with 2 Te at 2.03 and 2.11 Å and 1 W at 2.05 Å. Of the host's atoms, these have drawn together: W–W from 3.52 to 3.02 Å. Of the host's atoms, these have drawn apart: Te–W from 2.71 to 3.50 Å.", "Bader_charges_e": ["N -1.33"], "one_electron_levels_in_the_gap_eV": {"HSE06": ["0.93: empty, 57% on W, 35% on Te, 8% on N", "1.39: empty, 67% on W, 31% on Te", "1.43: empty, 72% on W, 25% on Te"], "r²SCAN+rVV10 with spin–orbit coupling": ["0.33 (×2): empty", "0.76 (×2): empty", "0.81 (×2): empty"]}, "charge_correction_eV": 0.66, "nearest_atoms": ["N 0.00 0.00 1.89", "Te 1.74 -1.02 2.03", "W -0.63 0.59 0.03", "Te -1.96 -0.76 2.05", "Te -0.44 2.58 1.83", "Te 1.37 -0.66 -1.42", "W -1.95 -2.64 0.06", "W 3.32 0.37 0.17", "W 1.51 -2.94 0.08", "Te -0.28 -3.79 1.88", "Te 3.16 2.39 1.93", "W 1.43 3.32 0.05", "W -3.65 0.34 0.03"], "next_states_found": [{"higher_by_eV": {"HSE06": 0.02}, "net_spin_μB": 0, "structure": "One N lies 0.25 Å beyond the sheet's outer plane of atoms, with 1 W at 2.03 Å and 2 Te at 2.06 Å."}]}, {"charge": 0, "method": "HSE06", "net_spin_μB": 1, "structure": "One N lies 1.55 Å from the sheet's middle plane, bridging two atoms, with 1 W at 1.83 Å and 1 Te at 1.93 Å. Of the host's atoms, these have drawn together: Te–Te from 3.52 to 3.12 Å. Of the host's atoms, these have drawn apart: Te–W from 2.71 to 3.48 Å. The sheet bends by 0.2 Å across the cell.", "largest_moments_μB": ["W 0.38", "N 0.23", "W 0.22", "W 0.13", "W 0.12", "W -0.09", "W -0.06"], "Bader_charges_e": ["N -1.27"], "one_electron_levels_in_the_gap_eV": {"HSE06": ["0.09: up, filled, 61% on W, 30% on Te, 10% on N", "0.27: up, filled, 59% on W, 28% on Te, 13% on N", "1.37: up, empty, 72% on W, 26% on Te", "1.51: up, empty, 69% on W, 29% on Te", "0.20: down, filled, 55% on W, 30% on Te, 16% on N", "1.12: down, empty, 65% on W, 25% on Te, 10% on N"], "r²SCAN+rVV10 with spin–orbit coupling": ["0.04: filled", "0.09: filled", "0.51: empty", "0.75: empty"]}, "nearest_atoms": ["N 0.00 0.00 1.70", "W -1.19 0.27 0.33", "Te 1.40 -1.29 2.06", "Te -1.08 2.46 1.93", "Te -2.90 -0.89 2.01", "Te 0.81 -0.89 -1.28", "W 2.89 0.14 0.21", "Te 2.59 2.18 1.97", "W 0.84 3.23 0.16", "W 0.93 -3.21 0.15", "Te -0.92 -3.96 1.97", "Te -0.93 2.20 -1.62", "W -2.59 -2.86 0.15"], "next_states_found": [{"higher_by_eV": {"HSE06": 0.02}, "net_spin_μB": 1, "structure": "One N lies 0.02 Å beyond the sheet's outer plane of atoms, bridging two atoms, with 1 Te at 1.96 Å and 1 W at 2.04 Å. Of the host's atoms, these have drawn apart: Te–W from 2.71 to 3.53 Å. The sheet bends by 0.1 Å across the cell."}, {"higher_by_eV": {"HSE06": 0.19}, "net_spin_μB": 3, "structure": "One N lies 1.32 Å from the sheet's middle plane, bridging two atoms, with 1 W at 1.78 Å and 1 Te at 1.95 Å. Of the host's atoms, these have drawn together: W–W from 3.52 to 3.17 Å. Of the host's atoms, these have drawn apart: Te–W from 2.71 to 3.59 Å."}]}, {"charge": -1, "method": "HSE06", "net_spin_μB": 0, "structure": "One N lies 1.59 Å from the sheet's middle plane, bridging two atoms, with 1 W at 1.78 Å and 1 Te at 1.92 Å. Of the host's atoms, these have drawn together: Te–Te from 3.52 to 3.15 Å and Te–Te from 3.52 to 3.17 Å. Of the host's atoms, these have drawn apart: Te–W from 2.71 to 3.47 Å. The sheet bends by 0.2 Å across the cell.", "Bader_charges_e": ["N -1.32"], "one_electron_levels_in_the_gap_eV": {"HSE06": ["0.38: filled, 56% on W, 31% on Te, 13% on N", "0.49: filled, 61% on W, 28% on Te, 11% on N"], "r²SCAN+rVV10 with spin–orbit coupling": ["0.17 (×2): filled", "0.23 (×2): filled"]}, "charge_correction_eV": 0.65, "nearest_atoms": ["N 0.00 0.00 1.78", "W -1.12 0.41 0.45", "Te 1.59 -1.05 2.05", "Te -0.94 2.63 1.96", "Te -2.88 -0.73 2.05", "Te 0.94 -0.67 -1.20", "W 3.07 0.38 0.19", "W 1.08 -3.02 0.18", "Te 2.74 2.37 2.00", "Te -0.80 -3.74 1.99", "W 1.02 3.38 0.19", "W -2.50 -2.68 0.18", "Te -0.80 2.33 -1.55"]}], "lowest_neutral_shapes_of_the_search": [{"method": "r²SCAN+rVV10, roughly, in the small cell", "above_the_lowest_eV": 0.0, "net_spin_μB": 1, "structure": "One N lies 0.04 Å beyond the sheet's outer plane of atoms, bridging two atoms, with 1 Te at 1.98 Å and 1 W at 2.06 Å. Of the host's atoms, these have drawn apart: Te–W from 2.72 to 3.53 Å."}, {"method": "r²SCAN+rVV10, roughly, in the small cell", "above_the_lowest_eV": 0.01, "net_spin_μB": 1, "structure": "One N lies 1.66 Å from the sheet's middle plane, bridging two atoms, with 1 W at 1.95 Å and 1 Te at 1.96 Å. Of the host's atoms, these have drawn together: Te–Te from 3.54 to 3.14 Å. Of the host's atoms, these have drawn apart: Te–W from 2.72 to 3.52 Å."}, {"method": "r²SCAN+rVV10, roughly, in the small cell", "above_the_lowest_eV": 0.43, "net_spin_μB": 1, "structure": "One N lies 1.72 Å beyond the sheet's outer plane of atoms, in line with a site of Te along the normal, with 1 Te at 1.94 Å."}, {"method": "r²SCAN+rVV10, roughly, in the small cell", "above_the_lowest_eV": 1.81, "net_spin_μB": 1, "structure": "One N lies 2.56 Å beyond the sheet's outer plane of atoms, in line with a site of W along the normal, with 3 Te at 3.20, 3.28 and 3.35 Å. Of the host's atoms, these have drawn together: W–W from 3.54 to 3.19 Å. No covalent bond's length joins the N to the sheet."}], "the_same_neutral_atoms_as_another_defect": {"lower_by_eV": {"HSE06": 2.35, "r²SCAN+rVV10": 2.3}, "method": "HSE06", "net_spin_μB": 1, "structure": "One Te lies 1.24 Å outwards from a site of Te, with 1 N at 2.06 Å and 1 W at 3.53 Å. From it, that site's other neighbours are 2 W at 3.61 Å. One N lies 0.81 Å inwards and 0.06 Å sideways from a site of Te, with 1 Te at 2.06 Å and 3 W at 2.10 (×2) and 2.13 Å."}, "run_times": ["r²SCAN+rVV10 single point in our DFT code (36 atoms): 15 s on 4 vCPUs (AMD EPYC).", "r²SCAN+rVV10 rough relaxations of the search, up to eight in turn, in our DFT code, 22 runs (37 atoms): 41 to 2,448 s each on 4 vCPUs (AMD EPYC 9755).", "relaxations with a learned potential, and not DFT (37 atoms): 3 s on one shared H100.", "r²SCAN+rVV10 single point in our DFT code, 7 runs (108 to 109 atoms): 69 to 289 s each on 16 vCPUs (AMD EPYC, AMD EPYC 9755, Intel Xeon 6975P-C).", "r²SCAN+rVV10 relaxation in our DFT code, 13 runs (109 atoms): 217 to 967 s each on 16 vCPUs (AMD EPYC 9755, Intel Xeon 6975P-C, Intel Xeon Platinum 8488C).", "HSE06 single point in our DFT code (108 atoms): 20 s on one H200.", "HSE06 relaxation in our DFT code, 24 runs (109 atoms): 17 to 102 s each on one H100.", "r²SCAN+rVV10 search for a lower electronic state in our DFT code, 6 runs (109 atoms): 698 to 1,341 s each on 16 vCPUs (AMD EPYC 9755, Intel Xeon 6975P-C).", "HSE06 search for a lower electronic state in our DFT code, 9 runs (109 atoms): 68 to 140 s each on one H100.", "screened hybrid single point in our DFT code (108 atoms): 39 s on one H200.", "screened hybrid single point with a search for a lower electronic state in our DFT code, 5 runs (109 atoms): 61 to 230 s each on one H100.", "rev-vdW-DF2 single point in our DFT code (108 atoms): 44 s on 16 vCPUs (AMD EPYC).", "rev-vdW-DF2 relaxation with a search for a lower electronic state in our DFT code, 5 runs (109 atoms): 250 to 793 s each on 16 vCPUs (AMD EPYC 9755).", "r²SCAN+rVV10 spin–orbit single point in our DFT code (108 atoms): 17 s on one H200.", "r²SCAN+rVV10 spin–orbit single point with a search for a lower electronic state in our DFT code, 5 runs (109 atoms): 27 to 71 s each on one H100.", "r²SCAN+rVV10 search for a lower electronic state in our DFT code, in which at least one calculation stopped for want of memory, 2 runs (109 atoms): 462 to 508 s each on 16 vCPUs (AMD EPYC 9755).", "r²SCAN+rVV10 search for a lower electronic state in our DFT code, 2 runs (109 atoms): 30 s each on one H100."]}